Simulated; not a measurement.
{"material": "amorphous SiO₂/largely crystalline HfO₂ with an oxide layer of 75% Gd and 25% V", "family": "dipole layers between amorphous silica and largely crystalline hafnia", "design": {"dopant": "V", "codopant": "Gd", "share": 75}, "added_cations_1e14_per_cm2": {"Gd": 5.44, "V": 1.81}, "method": "Learned potentials made this structure. NEP89 quenched the two films, and PET-MAD relaxed them, and then, with every mass set to 25 u, melted the middle of the stack at 5000 K, held it at 3200 K for 4.5 ps, cooled it to 1400 K in 9 ps and then to 100 K, and relaxed it. r²SCAN in VASP at 420 eV (PAW, Γ point, dipole correction) then relaxed it for up to 12 steps, towards 0.12 eV/Å. Atoms tagged 0 stayed where the potentials put them, and those tagged 2 moved as one body. A threshold shift is the vacuum step of a blank, which is the same stack with a layer of HfO₂, less this stack's. The learned potential is poor for open 4f shells, so it melted Y in place of Gd, and only the DFT relaxation tells the two apart. There Gd is trivalent, with its 4f electrons held in the core, so their levels are left out of the gap. Our DFT code has no PAW file of Eu, Gd or Yb with 4f in the core, so VASP calculated these cells. The undoped ones are our DFT code's.", "check_against_measurements": "This method missed its check: for six elements, differences between mean shifts were 0.32 V off, where 0.25 was allowed and predicting no change gives 0.44. That supports a large change's direction, and not its size. The other quantities are unchecked. Measured with Gd alone, in other stacks: about −0.35 V from a cap of unknown dose, though +0.11 V without the gate's silicon overlayer (Caraveo-Frescas et al., Applied Physics Letters, 2012). No measured shift was compared for V.", "limits": "There is no silicon channel, gate metal or fixed charge, and the layer was put at the interface by hand. The potentials have no explicit long-range electrostatics. PET-MAD's energies favour large dipoles more than r²SCAN's do, so it probably exaggerates differences between layers. The slab's free faces can set its gap. The melt's height is fixed by an assumed volume for each oxide, which the added thickness mostly repeats.", "note": "This is one small glass. Its step scatters from glass to glass by 0.6 to 1.2 V, depending on the layer, so only the mean of many is a prediction. A state's shares are of its weight inside VASP's PAW spheres, and another division would give other shares.", "zero_of_the_shifts": "The blank only adds HfO₂ to HfO₂, which should shift nothing, yet its vacuum step lies 0.26 ± 0.05 V from that of the stack with no layer, for an unknown cause. So the zero of these shifts is unsure by about that much, and those from the blank were mostly more negative than the measured ones.", "threshold_shift_of_all_cells_V": {"mean": -0.349, "standard_error": 0.066, "cells": 128, "mean_from_the_stack_with_no_layer": -0.084}, "r2SCAN": {"vacuum_step_hafnia_less_silica_eV": -0.735, "slab_gap_eV": 1.795, "highest_filled_state_shares": {"Si": 0.0, "O": 0.9, "Hf": 0.05, "Gd": 0.04, "V": 0.0}, "lowest_empty_state_shares": {"Si": 0.0, "O": 0.17, "Hf": 0.01, "Gd": 0.03, "V": 0.79}, "threshold_shift_V": 0.114, "largest_force_left_eV_per_angstrom": 0.078, "dopants": {"Gd": {"effective_coordination_number": 5.57, "oxygen_bond_angstrom": 2.307, "share_of_its_oxygens_on_Si": 0.5, "share_of_its_oxygens_on_Hf": 0.5}, "V": {"effective_coordination_number": 4.46, "oxygen_bond_angstrom": 1.782, "share_of_its_oxygens_on_Si": 0.6, "share_of_its_oxygens_on_Hf": 0.1}}, "Si_O_Si_bridges": 39, "oxygens_on_one_Si": 18, "O_O_bonds": 0}, "structure_from_the_learned_potentials": {"cell_angstrom": [10.5, 10.5, 30.0], "elements": "Si O O Si Si O O O O Si O O O Si O Si O Si O O O O Si O Si Si Si Si O O Si O O O Si Si Si Si O O O O Si O O O Si O O O O O O O O Si O O O O O O O O O Si O Si O Si O Si O O O Hf O O Hf O Hf Hf Hf O O Hf Hf O Hf O O O Hf O Hf O O O O O Hf Hf O O Hf O Hf O O O O O O Hf Hf O O Hf O O O O O Hf O Hf O O O Hf O Hf O O O Hf Hf O O Hf O O O O O Gd O Gd O O O O O Gd Gd O O V O Gd Gd V O O O O", "tags": "0111101011101010110111000111001100110100100001010011111111011110001000012122112121212112222112111121222122111121111221221211222222122112121121211111111111111111111111", "positions_angstrom": [[6.169, 8.598, 8.701], [0.401, 0.142, 11.907], [9.916, 3.189, 9.82], [9.526, 10.094, 11.242], [5.728, 5.969, 16.156], [3.147, 6.063, 6.941], [3.281, 5.658, 10.995], [7.966, 6.501, 6.198], [5.569, 7.984, 10.095], [7.331, 9.175, 13.441], [9.548, 5.173, 14.406], [3.481, 0.656, 8.361], [4.803, 4.606, 15.96], [1.668, 5.991, 7.632], [6.381, 8.138, 12.604], [1.436, 3.488, 6.332], [2.354, 8.607, 14.116], [1.25, 1.375, 12.535], [7.749, 8.847, 8.892], [0.588, 2.898, 12.245], [4.949, 1.264, 10.388], [1.592, 7.46, 11.756], [9.06, 3.06, 6.678], [9.16, 4.525, 7.322], [2.323, 1.757, 8.549], [10.172, 3.91, 11.228], [5.907, 1.322, 14.593], [1.813, 6.25, 10.694], [2.502, 4.258, 5.319], [5.231, 5.897, 5.541], [8.746, 7.812, 9.636], [8.799, 4.178, 11.946], [0.892, 1.212, 9.07], [1.892, 6.64, 9.111], [6.406, 7.22, 11.272], [0.367, 2.476, 17.73], [6.396, 6.218, 6.685], [1.437, 7.463, 13.387], [6.425, 4.864, 7.622], [9.197, 1.808, 7.711], [4.628, 7.069, 15.635], [5.918, 7.503, 7.541], [6.14, 3.351, 7.046], [2.119, 2.193, 6.996], [5.834, 2.175, 8.115], [2.908, 2.785, 9.684], [3.899, 4.96, 5.969], [7.438, 0.863, 18.795], [10.445, 3.09, 5.738], [4.702, 3.563, 6.296], [10.438, 7.838, 13.898], [2.758, 1.408, 11.937], [0.63, 5.181, 10.958], [9.734, 5.628, 17.202], [5.875, 5.71, 11.594], [3.776, 2.244, 10.976], [4.411, 3.491, 11.772], [9.037, 0.725, 10.176], [7.493, 2.953, 6.163], [4.265, 5.577, 13.503], [7.932, 7.009, 10.788], [9.842, 8.727, 10.405], [1.137, 1.268, 14.132], [9.209, 6.753, 8.529], [0.376, 6.528, 6.711], [5.028, 0.92, 8.78], [8.398, 9.87, 12.399], [9.854, 1.72, 9.194], [5.696, 10.062, 8.28], [9.309, 6.097, 7.081], [1.32, 4.409, 7.692], [4.4, 5.094, 11.985], [7.396, 10.178, 22.863], [9.003, 2.542, 14.666], [2.142, 2.443, 24.629], [5.646, 3.814, 23.153], [2.803, 3.854, 14.858], [9.164, 8.574, 20.926], [3.898, 6.398, 24.256], [2.154, 8.853, 21.121], [2.146, 3.813, 23.156], [5.794, 10.114, 18.919], [9.145, 9.064, 23.156], [5.638, 8.907, 20.997], [5.649, 5.252, 24.68], [7.384, 2.125, 20.444], [0.56, 7.7, 20.604], [7.395, 7.652, 22.672], [0.398, 6.399, 24.256], [0.393, 7.651, 22.672], [9.146, 7.694, 24.629], [6.065, 6.038, 17.713], [0.876, 6.745, 17.766], [5.648, 0.002, 24.679], [9.13, 6.842, 15.343], [3.888, 9.104, 19.068], [7.758, 5.857, 19.857], [9.194, 3.625, 20.914], [2.143, 7.692, 24.631], [3.616, 1.28, 18.419], [2.145, 9.063, 23.157], [7.398, 6.399, 24.255], [3.891, 7.651, 22.673], [9.323, 0.285, 16.215], [0.396, 1.15, 24.254], [0.396, 10.177, 22.866], [0.505, 2.231, 20.65], [5.663, 3.599, 21.025], [2.123, 1.009, 20.435], [0.478, 3.507, 18.975], [0.392, 2.401, 22.67], [2.291, 6.82, 19.524], [2.166, 3.483, 21.085], [9.115, 4.652, 19.025], [7.216, 7.605, 20.573], [9.146, 0.002, 24.679], [3.89, 2.401, 22.67], [5.822, 4.848, 19.322], [0.398, 4.928, 22.866], [2.147, 0.001, 24.68], [5.35, 6.435, 20.459], [5.643, 2.444, 24.625], [1.773, 5.94, 13.933], [3.806, 7.729, 20.508], [2.149, 5.251, 24.681], [3.896, 1.15, 24.254], [9.143, 2.444, 24.625], [3.896, 4.927, 22.866], [5.644, 7.694, 24.627], [9.146, 3.815, 23.154], [10.376, 6.171, 19.569], [7.397, 1.15, 24.252], [3.895, 10.177, 22.866], [9.259, 1.065, 20.626], [4.216, 3.73, 18.794], [5.646, 9.065, 23.155], [3.832, 2.379, 20.349], [7.392, 2.403, 22.669], [9.297, 2.805, 17.321], [2.288, 10.272, 18.713], [9.147, 5.252, 24.679], [7.335, 8.745, 18.964], [7.397, 4.93, 22.864], [0.614, 8.801, 18.888], [7.121, 5.854, 15.283], [3.716, 2.73, 16.729], [4.407, 1.207, 15.179], [0.675, 9.715, 15.2], [0.456, 1.013, 18.416], [6.833, 1.631, 15.984], [1.378, 2.768, 16.552], [10.459, 7.965, 16.476], [5.513, 1.148, 20.395], [9.157, 10.059, 19.031], [4.171, 9.319, 15.563], [2.289, 9.879, 16.7], [5.503, 9.856, 17.048], [3.232, 5.477, 15.035], [2.264, 5.937, 16.494], [0.598, 3.65, 14.525], [7.585, 4.241, 13.644], [8.537, 1.753, 16.08], [8.024, 8.416, 14.661], [6.314, 2.505, 13.629], [7.35, 3.527, 18.948], [6.259, 10.287, 14.051]]}, "structure_after_r2SCAN": {"cell_angstrom": [10.5, 10.5, 30.0], "elements": "Si O O Si Si O O O O Si O O O Si O Si O Si O O O O Si O Si Si Si Si O O Si O O O Si Si Si Si O O O O Si O O O Si O O O O O O O O Si O O O O O O O O O Si O Si O Si O Si O O O Hf O O Hf O Hf Hf Hf O O Hf Hf O Hf O O O Hf O Hf O O O O O Hf Hf O O Hf O Hf O O O O O O Hf Hf O O Hf O O O O O Hf O Hf O O O Hf O Hf O O O Hf Hf O O Hf O O O O O Gd O Gd O O O O O Gd Gd O O V O Gd Gd V O O O O", "tags": "0111101011101010110111000111001100110100100001010011111111011110001000012122112121212112222112111121222122111121111221221211222222122112121121211111111111111111111111", "positions_angstrom": [[6.169, 8.598, 8.701], [0.441, 0.137, 11.898], [9.936, 3.2, 9.796], [9.576, 10.086, 11.218], [5.904, 5.992, 16.134], [3.147, 6.063, 6.941], [3.354, 5.662, 10.94], [7.966, 6.501, 6.198], [5.605, 8.0, 10.113], [7.423, 9.136, 13.431], [9.67, 5.189, 14.402], [3.481, 0.656, 8.361], [5.029, 4.615, 15.883], [1.668, 5.991, 7.632], [6.444, 8.081, 12.639], [1.436, 3.488, 6.332], [2.486, 8.593, 14.079], [1.294, 1.375, 12.507], [7.749, 8.847, 8.892], [0.638, 2.886, 12.194], [4.978, 1.263, 10.381], [1.676, 7.477, 11.731], [9.06, 3.06, 6.678], [9.16, 4.525, 7.322], [2.323, 1.757, 8.549], [10.234, 3.92, 11.201], [6.036, 1.329, 14.492], [1.879, 6.255, 10.687], [2.502, 4.258, 5.319], [5.231, 5.897, 5.541], [8.777, 7.833, 9.622], [8.877, 4.237, 11.926], [0.892, 1.212, 9.07], [1.892, 6.64, 9.111], [6.458, 7.217, 11.269], [0.56, 2.52, 17.668], [6.396, 6.218, 6.685], [1.554, 7.459, 13.364], [6.425, 4.864, 7.622], [9.197, 1.808, 7.711], [4.767, 7.04, 15.575], [5.918, 7.503, 7.541], [6.14, 3.351, 7.046], [2.119, 2.193, 6.996], [5.834, 2.175, 8.115], [2.932, 2.786, 9.672], [3.899, 4.96, 5.969], [7.584, 0.953, 18.697], [10.445, 3.09, 5.738], [4.702, 3.563, 6.296], [10.562, 7.831, 13.892], [2.798, 1.388, 11.905], [0.711, 5.177, 10.961], [9.942, 5.652, 17.176], [5.949, 5.684, 11.492], [3.809, 2.245, 10.965], [4.437, 3.492, 11.76], [9.052, 0.733, 10.187], [7.493, 2.953, 6.163], [4.401, 5.634, 13.43], [7.991, 7.048, 10.797], [9.904, 8.748, 10.34], [1.219, 1.299, 14.104], [9.209, 6.753, 8.529], [0.376, 6.528, 6.711], [5.028, 0.92, 8.78], [8.453, 9.818, 12.354], [9.854, 1.72, 9.194], [5.696, 10.062, 8.28], [9.309, 6.097, 7.081], [1.32, 4.409, 7.692], [4.477, 5.098, 11.925], [7.606, 10.236, 22.782], [9.117, 2.524, 14.627], [2.352, 2.5, 24.547], [5.856, 3.872, 23.072], [3.016, 3.9, 14.822], [9.364, 8.638, 20.836], [4.108, 6.455, 24.175], [2.363, 8.912, 21.044], [2.356, 3.87, 23.074], [5.952, 10.194, 18.853], [9.355, 9.122, 23.074], [5.825, 8.966, 20.934], [5.859, 5.31, 24.598], [7.578, 2.185, 20.368], [0.758, 7.772, 20.542], [7.605, 7.71, 22.59], [0.608, 6.457, 24.175], [0.603, 7.709, 22.59], [9.356, 7.751, 24.548], [6.191, 6.107, 17.692], [1.056, 6.798, 17.737], [5.858, 0.06, 24.597], [9.283, 6.86, 15.328], [4.085, 9.144, 19.008], [7.955, 5.947, 19.776], [9.417, 3.706, 20.866], [2.353, 7.75, 24.55], [3.87, 1.283, 18.408], [2.355, 9.121, 23.076], [7.608, 6.456, 24.174], [4.101, 7.709, 22.591], [9.419, 0.298, 16.231], [0.606, 1.207, 24.172], [0.606, 10.234, 22.784], [0.715, 2.298, 20.584], [5.884, 3.662, 20.963], [2.312, 1.073, 20.364], [0.665, 3.55, 18.914], [0.602, 2.458, 22.588], [2.488, 6.88, 19.464], [2.378, 3.536, 21.007], [9.323, 4.728, 19.014], [7.401, 7.684, 20.501], [9.356, 0.06, 24.598], [4.1, 2.458, 22.588], [6.031, 4.905, 19.291], [0.608, 4.986, 22.785], [2.357, 0.059, 24.598], [5.558, 6.504, 20.4], [5.853, 2.501, 24.543], [1.905, 5.934, 13.885], [4.006, 7.776, 20.445], [2.359, 5.308, 24.599], [4.106, 1.207, 24.173], [9.353, 2.501, 24.544], [4.106, 4.985, 22.784], [5.854, 7.751, 24.546], [9.356, 3.872, 23.072], [10.588, 6.228, 19.534], [7.607, 1.208, 24.171], [4.105, 10.234, 22.784], [9.454, 1.16, 20.487], [4.456, 3.758, 18.751], [5.856, 9.122, 23.073], [4.044, 2.428, 20.292], [7.602, 2.461, 22.587], [9.496, 2.842, 17.239], [2.486, 10.308, 18.683], [9.357, 5.31, 24.598], [7.479, 8.818, 18.892], [7.607, 4.987, 22.782], [0.843, 8.851, 18.822], [7.304, 5.916, 15.291], [3.931, 2.734, 16.664], [4.528, 1.217, 15.05], [0.819, 9.746, 15.197], [0.692, 1.051, 18.318], [6.913, 1.717, 15.899], [1.584, 2.821, 16.502], [10.572, 8.004, 16.483], [5.726, 1.212, 20.366], [9.333, 10.112, 18.878], [4.34, 9.346, 15.482], [2.478, 9.921, 16.666], [5.673, 9.917, 16.985], [3.422, 5.549, 15.004], [2.426, 6.017, 16.441], [0.782, 3.716, 14.5], [7.664, 4.262, 13.628], [8.64, 1.785, 16.068], [8.157, 8.422, 14.651], [6.452, 2.46, 13.474], [7.571, 3.601, 18.896], [6.384, 10.276, 14.017]]}, "run_times": ["melt and quench of 2 cells with the learned potential PET-MAD, 64 runs (166 atoms): 2,123 to 7,068 s each on 4 vCPUs (AMD EPYC, Intel Xeon).", "r²SCAN relaxation in VASP, 128 runs (166 atoms): 1,186 to 7,533 s each on 16 vCPUs (AMD EPYC, Intel Xeon).", "HSE06 single point in VASP, 4 runs (166 atoms): 1,596 to 2,105 s each on 16 vCPUs (AMD EPYC)."]}